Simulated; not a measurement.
{"formula": "CaHgCl2", "space_group": "R-3m", "property": "Bader charges", "method": {"name": "r²SCAN+rVV10, with Bader's analysis of the density", "program": "our DFT code", "known_error": "In our tests on over 100 crystals, our DFT code's and VASP's mean charges of an element differed by 0.01 e in the median, and by about 0.3 e at most, in perchlorates, where our DFT code's match a calculation with all the electrons."}, "notes": ["A Bader charge is not an oxidation state: in a salt it's usually smaller, and in an alloy it also counts how the atoms share the space.", "Our own script averages the atoms' charges, and gives any maximum of the density on a bond between two like atoms of a non-metal or metalloid to those atoms.", "The values leave out spin–orbit coupling.", "The remaining notes are on the crystal's structure and ground state.", "The gap of a halide in r²SCAN+rVV10 is typically 25 to 35% too narrow, by our tests.", "With spin–orbit coupling a gap in r²SCAN+rVV10 is usually too narrow, so it needn't be nearer the real one than the gap without."], "structure": {"cell": {"a": 4.012, "c": 26.536}, "sites": [["Ca", "3a", 0, 0, 0], ["Hg", "3b", 0, 0, 0.5], ["Cl", "6c", 0, 0, 0.2793]], "relaxed_in": "r²SCAN+rVV10", "starting_structure": "a calculated one from the Alexandria database"}, "values": {"mean_charges_e": {"Ca": 1.59, "Hg": 0.01, "Cl": -0.8}, "mean_basin_volumes_Å3": {"Ca": 13.0, "Hg": 44.4, "Cl": 33.0}}, "ground_state": {"method": "r²SCAN+rVV10", "program": "our DFT code", "energy_above_hull_meV_per_atom": 118, "magnetic_order": "none"}, "notes_on_the_results": {"notes": ["The remaining notes are on the crystal's structure and ground state.", "The crystal's relaxation began in space group C2/m with 4 atoms in the primitive cell, and ended within 0.03 Å of the higher symmetry of space group R-3m."]}, "run_times": {"this_property": ["Our DFT code, r²SCAN+rVV10 single point with Bader charges (4 atoms, 288 k-points): 15 s on 4 vCPUs (Intel Xeon)."]}}